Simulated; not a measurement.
{"formula": "SrYCuSe3", "space_group": "Pnma", "property": "orbital make-up of the electronic states", "method": {"name": "r²SCAN, with Löwdin's projections of the states", "program": "our DFT code", "known_error": "In our tests on 61 crystals, our DFT code and VASP agreed within 0.05 eV on a centre and 1 point on a share nine times in ten, but another choice of orbitals often changes a share by 10 to 60% of itself, and typically moves a centre by 0.1 eV, or by 0.3 for an early metal's d and 0.7 for a metal's p."}, "notes": ["Our DFT code projects the states on free atoms' orbitals, made orthogonal by Löwdin's method, and our own script averages over energy, so counts and shares are approximate.", "A shell's centre is the mean energy of the middle 80% of its filled states, over all its element's atoms, and its marks are the means around their 10% and 90% points. Its count includes its share of the bonds, so a formally empty shell has one too.", "Energies are from the valence-band top, and states are counted down to −12 eV, or −17 for Y 4d and Se 4p. A shell may have gaps between its marks, so its centre is a mean and needn't be a level. Weight in a distant band can pull a mark far out, and the centre too.", "The shares of the highest filled and the lowest empty state are means over any states that are degenerate with them. Those within 0.3 eV can differ, since a flatter band nearby can outweigh that state.", "The rest of the states lies in shells that aren't named, such as most elements' outer s, or in no orbital, as between the atoms. Most metals' empty p shells aren't projected on, so their neighbours' counts and shares take in part of that weight.", "The empty d shell of Sr is projected on for the shares, and not for the counts.", "The d shells of Sr and Y are wide enough to take in part of the neighbours' states, so their weight in the filled states can be too high.", "These states are calculated without spin–orbit coupling, which would split Se 4p.", "The remaining notes are on the crystal's structure and ground state.", "r²SCAN puts Cu's and Ag's filled d levels too high, so such a compound's gap is typically 0.6 to 1.1 eV too narrow, and can close."], "structure": {"cell": {"a": 10.65, "b": 4.084, "c": 13.552}, "sites": [["Sr", "4c", 0.2287, 0.25, 0.0009], ["Y", "4c", 0.4839, 0.25, 0.2441], ["Cu", "4c", 0.2626, 0.25, 0.7225], ["Se", "4c", 0.0859, 0.25, 0.6084], ["Se", "4c", 0.2369, 0.25, 0.3283], ["Se", "4c", 0.4487, 0.25, 0.6158]], "relaxed_in": "r²SCAN", "starting_structure": "a calculated one from the Open Quantum Materials Database"}, "values": {"filled_shells": {"Y 4d": {"electrons_per_atom": 1.9, "centre_eV": null, "lower_mark_eV": null, "upper_mark_eV": -1.1}, "Cu 3d": {"electrons_per_atom": 9.8, "centre_eV": -1.86, "lower_mark_eV": -3.3, "upper_mark_eV": -0.7}, "Se 4p": {"electrons_per_atom": 5.0, "centre_eV": -2.79, "lower_mark_eV": -4.3, "upper_mark_eV": -0.8}}, "shares_within_0.3_eV_of_the_valence_band_top_percent": {"Se 4p": 57, "Cu 3d": 37, "Y 4d": 2, "Sr 4d": 2, "the rest": 2}, "shares_within_0.3_eV_of_the_conduction_band_bottom_percent": {"Y 4d": 58, "Sr 4d": 26, "Se 4p": 7, "Cu 3d": 4, "the rest": 6}, "shares_of_the_highest_filled_state_percent": {"Se 4p": 63, "Cu 3d": 35, "Sr 4d": 1, "the rest": 1}, "shares_of_the_lowest_empty_state_percent": {"Y 4d": 56, "Sr 4d": 27, "Cu 3d": 6, "Se 4p": 5, "the rest": 6}}, "ground_state": {"method": "r²SCAN", "program": "our DFT code", "energy_above_hull_meV_per_atom": 0, "magnetic_order": "none"}, "notes_on_the_results": {"notes": ["Part of Y 4d lies far down, among the s bands, which pull its lower mark down to −11.2 eV, and can pull its centre too, which comes out at −3.54 eV, so neither is given as a value."]}, "run_times": {"this_property": ["Our DFT code, r²SCAN single point with density of states, 2 runs (24 atoms, 54 k-points, 336-point k-mesh for the density of states): 63 to 81 s each on 16 vCPUs (AMD EPYC).", "Of these, the runs added for the analysis of the shells (methods run: r²SCAN) used 22 vCPU-minutes.", "Of these, the runs added for the analysis of the band edges (methods run: r²SCAN) used 17 vCPU-minutes.", "A calculation may also rest on runs that weren't added for it."]}}